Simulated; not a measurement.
{"formula": "RbMnSnBr5", "space_group": "C2/c", "property": "band gap", "method": {"name": "HSE06, without phonons or spin–orbit coupling, but for the values that name the coupling", "program": "dft", "known_error": "We have no test on such magnets, and in our tests on 44 magnetic insulators of 3d metals HSE06 missed the measured gap by 0.7 eV on average."}, "notes": ["Excitations within a partly filled d shell can absorb light far below this gap.", "That is with the moments along c, and is only an estimate, since a magnet's band edges may be other states in the two methods.", "Coordinates of k are in the reciprocal axes of the conventional cell.", "The remaining notes are on the crystal's structure and ground state.", "r²SCAN+U+rVV10 can choose the wrong magnetic order, or give one to a crystal that really has none."], "structure": {"cell": {"a": 9.472, "b": 12.869, "c": 10.282, "beta": 113.13}, "sites": [["Rb", "4e", 0, 0.3557, 0.25], ["Mn", "4e", 0, 0.6845, 0.25], ["Sn", "4a", 0, 0, 0], ["Br", "4e", 0, 0.0964, 0.25], ["Br", "8f", 0.1257, 0.2099, 0.6204], ["Br", "8f", 0.1773, 0.4286, 0.9494]], "relaxed_in": "r²SCAN+U+rVV10 (U = 1.7 eV on Mn)", "starting_structure": "a calculated one from the Alexandria database"}, "values": {"band_gap_eV": 3.22, "gap_type": "indirect", "valence_top_at": "zone-boundary point k = (0, 1, 0)", "conduction_bottom_at": "Γ", "least_direct_gap_eV": 3.41, "least_direct_gap_at": "Γ", "band_gap_with_spin_orbit_eV": 3.15, "sizes_of_the_largest_moments_within_atomic_spheres_μB": {"Mn": 4.43}}, "ground_state": {"method": "r²SCAN+U+rVV10", "program": "dft", "energy_above_hull_meV_per_atom": 77, "band_gap_eV": 2.74, "band_gap_with_spin_orbit_eV": 2.68, "magnetic_order": "antiferromagnetic"}, "notes_on_the_results": {"notes": ["The gap with spin–orbit coupling is HSE06's, less the 0.07 eV that the coupling takes from the gap in r²SCAN+U+rVV10 on this structure."]}, "run_times": {"this_property": ["HSE06 single point with band energies (16 atoms, 18 k-points, bands at 4 k-points, spin-polarised): 70 s on 32 vCPUs (Intel Xeon).", "PBEsol+U single point (16 atoms, 9 k-points, spin-polarised): 12 s on 4 vCPUs (Intel Xeon).", "HSE06 single point (16 atoms, 18 k-points, spin-polarised): 37 s on 32 vCPUs (Intel Xeon).", "Together these used 58 vCPU-minutes."]}}